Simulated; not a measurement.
{"formula": "Ag2GeTe2Se", "space_group": "Cmc2_1", "property": "surface energy and band edges", "of": {"face": "(0 0 1)", "terminations": ["half a plane of Se, with Ag2Ge at 2.49 Å beneath it as cut", "half a plane of Se, with 2 Te at 0.27 Å beneath it as cut"]}, "method": {"name": "r²SCAN+rVV10 on a slab", "program": "dft"}, "notes": ["The cut leaves half of one plane on each side, and a face that ends in a whole plane can have very different values.", "The slab's two sides differ, so its energy and stress are their means, and any pair of numbers is in the order of the terminations.", "The slab is bare and stoichiometric. A learned potential (PET-OMat) chose its cut and starting positions, from which r²SCAN+rVV10 relaxed it, with its middle held.", "The values leave out spin–orbit coupling.", "The remaining notes are on the crystal's structure and ground state.", "r²SCAN+rVV10 puts Cu's and Ag's filled d levels too high, so such a compound's gap is typically 0.6 to 1.1 eV too narrow, and can close."], "caution": "Some of these results are doubtful; see the notes after them.", "values": {"mean_surface_energy_J_per_m2": null, "ionisation_energy_eV": null, "electron_affinity_eV": null}, "structure": {"cell": {"a": 13.163, "b": 7.478, "c": 7.023}, "sites": [["Ag", "8b", 0.1513, 0.165, 0], ["Ge", "4a", 0, 0.3503, 0.4902], ["Te", "8b", 0.1616, 0.1884, 0.3897], ["Se", "4a", 0, 0.3504, 0.851]], "relaxed_in": "r²SCAN+rVV10", "starting_structure": "a calculated one from the Alexandria database", "slab": {"atoms": 72, "thickness_A": 21.1, "surface_cell": {"a": 7.57, "b": 13.01, "gamma": 89.2}}}, "ground_state": {"method": "r²SCAN+rVV10", "program": "dft", "energy_above_hull_meV_per_atom": 44, "magnetic_order": "none"}, "notes_on_the_results": {"notes": ["More than 3.5 Å below the face, neighbouring atoms move 0.7 Å against each other as the slab relaxes, so it may no longer be a piece of this crystal. So its figures are unreliable, and none is given as a value.", "The cut breaks 4.1 Ag–Te (2.75 Å), 2.0 Ag–Se (2.64 Å) and 2.0 Ge–Se (2.44 to 2.53 Å) bonds per nm², for the two new faces together."], "on_the_method": {"known_error": "None applies, since it gives no value."}}, "run_times": {"this_property": ["The learned potential PET-OMat, first guess at the structure, which DFT may not use (12 atoms): 15 s on 4 vCPUs (AMD EPYC).", "The learned potential PET-OMat, screening and relaxations of candidate slabs, 3 runs (at most 128 atoms): from 59 s (1 face) to 4.3 min (12 faces) on 16 vCPUs, summing to 6.5 min.", "r²SCAN+rVV10 relaxation in a fixed cell, 2 runs (24 atoms, 12 k-points, cell with vacuum, 6 steps): 74 s to 2.2 min each on 4 vCPUs.", "r²SCAN+rVV10 relaxation in a fixed cell (36 atoms, 12 k-points, cell with vacuum, 6 steps): 5 s on one H100 GPU.", "r²SCAN+rVV10 single point, 7 runs: from 14 s (12 atoms, 80 k-points) to 2.4 min (36 atoms, 16 k-points, cell with vacuum) on 4 vCPUs, summing to 8.8 min.", "r²SCAN+rVV10 single point, 2 runs: 33 s (12 atoms, 640 k-points) and 74 s (36 atoms, 64 k-points, cell with vacuum) on 16 vCPUs (AMD EPYC).", "r²SCAN+rVV10 single point with band energies (36 atoms, 16 k-points, bands at 16 k-points, cell with vacuum): 5 s on one H100 GPU.", "r²SCAN+rVV10 single point with band energies (12 atoms, 64 k-points, bands at 1 k-point): 31 s on 4 vCPUs (Intel Xeon Platinum 8488C).", "HSE06 single point with band energies, 2 runs (12 atoms, 48 k-points): 59 s (bands at 5 k-points) and 2.2 min (bands at 4 k-points) on 16 vCPUs.", "HSE06 single point (12 atoms, 48 k-points): 3.0 min on 16 vCPUs (AMD EPYC).", "r²SCAN+rVV10 single point with band energies (12 atoms, 48 k-points, bands at 1 k-point): 26 s on 4 vCPUs (AMD EPYC).", "r²SCAN+rVV10 single point with band energies, 2 runs (cell with vacuum): 68 s (36 atoms, 16 k-points, bands at 16 k-points) and 8.1 min (72 atoms, 40 k-points, bands at 17 k-points) on 16 vCPUs (AMD EPYC).", "r²SCAN+rVV10 single point, 2 runs (24 atoms, 9 k-points, cell with vacuum): 34 to 35 s each on 4 vCPUs (AMD EPYC).", "r²SCAN+rVV10 single point, 7 runs: from 28 s (24 atoms, 60 k-points) to 5.9 min (72 atoms, 40 k-points, cell with vacuum) on 16 vCPUs (AMD EPYC), summing to 19 min.", "HSE06 single point, 2 runs (24 atoms, 9 k-points, cell with vacuum): 89 to 97 s each on 16 vCPUs (AMD EPYC).", "r²SCAN+rVV10 relaxation in a fixed cell, 4 runs (cell with vacuum): from 53 s (36 atoms, 12 k-points, 6 steps) to 7.3 min (72 atoms, 6 k-points, 14 steps) on 16 vCPUs, summing to 17 min.", "Together these used 18 vCPU-hours and 10 s of an H100.", "These runs were for 4 cuts of its faces together."]}}